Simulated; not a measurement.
{"formula": "Ni3Rh2Pt4", "space_group": "C2/m", "property": "magnetic moments under pressure", "method": {"name": "r²SCAN, from cells of slightly less and more volume with the shape and atoms relaxed, at 0 K", "program": "dft", "known_error": "In our tests of r²SCAN on three strongly magnetic metals, the net moment's fall with pressure was within 12% of the measured one in two of them, but three times too small in YFe₂, and in 29 crystals whose d ln m/d ln V was 1 or more, another meta-GGA found no magnetic order in half, and typically differed by a factor of two in the rest."}, "notes": ["The values leave out spin–orbit coupling.", "The remaining notes are on the crystal's structure and ground state.", "The magnetic orders were compared without spin–orbit coupling, which is strong on Rh, and can change which is lowest.", "r²SCAN can give a metal moments that are too large, or that the real one lacks, and can choose the wrong order."], "values": {"log_moment_slope_with_log_volume": 1.92, "hydrostatic_bulk_modulus_GPa": 236}, "structure": {"cell": {"a": 11.465, "b": 3.723, "c": 6.066, "beta": 108.69}, "sites": [["Ni", "2a", 0, 0, 0], ["Ni", "4i", 0.1104, 0, 0.6707], ["Rh", "4i", 0.3337, 0, 0.0025], ["Pt", "4i", 0.2257, 0, 0.3301], ["Pt", "4i", 0.4507, 0, 0.6743]], "relaxed_in": "r²SCAN", "starting_structure": "a calculated one from the Alexandria database"}, "ground_state": {"method": "r²SCAN", "program": "dft", "energy_above_hull_meV_per_atom": 37, "magnetic_order": "ferromagnetic"}, "notes_on_the_results": {"notes": ["With 2% less and more volume (steps of 0.02 in ln V), and the shape and atoms relaxed, in the same magnetic order, the pressure changes by +4.99 and −4.45 GPa, which is a bulk modulus of 236 GPa. Each 1% of volume changes a by 0.31%, b by 0.34% and c by 0.35%, and the angles too.", "The integral of the spin density's size, which is 0.74 μB per atom, changes by −3.53% when squeezed and by +4.15% when stretched, so d ln m/d ln V is 1.92. The net moment changes by −0.196 and +0.234 μB per formula unit."]}, "run_times": {"this_property": ["r²SCAN relaxation in a fixed cell, 7 runs (9 atoms, 784 k-points, spin-polarised): from 74 s (2 steps) to 2.8 min (3 steps) on 16 vCPUs (Intel Xeon), summing to 13 min."]}}